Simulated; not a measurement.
{"formula": "Cs2SnBr6", "space_group": "Fm-3m", "property": "relaxed structure and ground state", "method": {"name": "rev-vdW-DF2", "program": "VASP 6.6.1", "in_general": "The crystal is relaxed with density functional theory in VASP, a plane-wave PAW code, using rev-vdW-DF2, a nonlocal van der Waals functional, with spin. DFT starts from a learned potential's guess (PET-MAD or PET-OMat) where that lies near the starting structure, and from the starting structure too where the guess goes far. A few collinear magnetic orders are tried wherever a moment survives, and the relaxation keeps the starting symmetry unless such an order lowers it. All this is at 0 K, for perfectly ordered crystals, without zero-point energy, spin–orbit coupling or a Hubbard U. VASP gives the energies, forces and stresses, and our own optimiser moves the atoms and the cell, with the stress corrected for the finite cutoff."}, "values": {"volume_Å3_per_atom": 35.19, "density_g_per_cm3": 4.53, "formation_energy_eV_per_atom": -1.296, "band_gap_eV": 1.05, "least_direct_gap_eV": 1.05, "magnetic_order": "none"}, "structure": {"cell": {"a": 10.82}, "sites": [["Cs", "8c", 0.25, 0.25, 0.25], ["Sn", "4a", 0, 0, 0], ["Br", "24e", 0.2448, 0, 0]], "relaxed_in": "rev-vdW-DF2", "starting_structure": "a calculated one from the Materials Project", "before_relaxation": {"space_group": "Fm-3m", "cell": {"a": 10.986}, "sites": [["Cs", "8c", 0.25, 0.25, 0.25], ["Sn", "4a", 0, 0, 0], ["Br", "24e", 0.2394, 0, 0]]}}, "notes_on_the_results": {"notes": ["Relaxed Cs₂SnBr₆: space group Fm-3m, 9 atoms in the primitive cell, 35.19 Å³ per atom, 4.53 g/cm³", "Neighbours: Cs has 12 Br at 3.83 Å [CsBr₁₂ cuboctahedron]. Sn has 6 Br at 2.65 Å [SnBr₆ octahedron]. Br has 1 Sn at 2.65 Å and 4 Cs at 3.83 Å.", "Formation energy: −1.296 eV per atom, from bcc Cs (space group Im-3m), grey Sn (space group Fd-3m) and solid Br₂ (space group Cmce).", "Magnetism: no moments survive from a start with parallel spins.", "Band gap (rev-vdW-DF2): 1.05 eV, direct, at Γ."]}, "run_times": {"this_calculation": ["VASP, rev-vdW-DF2 single point (9 atoms, 16 k-points, spin-polarised, light settings): 34 s on 16 vCPUs (AMD EPYC).", "The learned potential PET-OMat, finite-difference Hessian to precondition DFT's relaxation, 2 runs (9 atoms): 12 s each on 4 vCPUs (AMD EPYC).", "VASP, rev-vdW-DF2 relaxation, 2 runs (9 atoms): 1.8 min (4×4×4 k-mesh, 3 steps) and 2.4 min (16 k-points, 4 steps) on 16 vCPUs (AMD EPYC).", "VASP, rev-vdW-DF2 single point with band energies (9 atoms, 3×3×3 k-mesh, bands at 22 k-points): 57 s on 16 vCPUs (AMD EPYC).", "Together these used 93 vCPU-minutes."]}}